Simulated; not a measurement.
{"material": "amorphous SiO₂/largely crystalline HfO₂ with an oxide layer of 75% Rb and 25% Mg", "family": "dipole layers between amorphous silica and largely crystalline hafnia", "design": {"dopant": "Rb", "codopant": "Mg", "share": 25}, "added_cations_1e14_per_cm2": {"Mg": 1.81, "Rb": 5.44}, "method": "Learned potentials made this structure. NEP89 quenched the two films, and PET-MAD relaxed them, and then, with every mass set to 25 u, melted the middle of the stack at 5000 K, held it at 3200 K for 4.5 ps, cooled it to 1400 K in 9 ps and then to 100 K, and relaxed it. r²SCAN at 500 eV (PAW, Γ point, dipole correction) then relaxed it for up to 12 steps, towards 0.12 eV/Å. Atoms tagged 0 stayed where the potentials put them, and those tagged 2 moved as one body. The undoped stacks' and crystalline oxides' values were calculated beforehand in the DFT code, with the same PAW files. A threshold shift is the vacuum step of a blank, which is the same stack with a layer of HfO₂, less this stack's.", "check_against_measurements": "This method missed its check: for six elements, differences between mean shifts were 0.32 V off, where 0.25 was allowed and predicting no change gives 0.44. That supports a large change's direction, and not its size. The other quantities are unchecked. No measured shift was compared for Rb.", "limits": "There is no silicon channel, gate metal or fixed charge, and the layer was put at the interface by hand. The potentials have no explicit long-range electrostatics. PET-MAD's energies favour large dipoles more than r²SCAN's do, so it probably exaggerates differences between layers. The slab's free faces can set its gap. The melt's height is fixed by an assumed volume for each oxide, which the added thickness mostly repeats.", "note": "This is one small glass. Its step scatters from glass to glass by 0.6 to 1.2 V, depending on the layer, so only the mean of many is a prediction. A state's shares are as the DFT code divides it among the atoms, and another division would give other shares.", "zero_of_the_shifts": "The blank only adds HfO₂ to HfO₂, which should shift nothing, yet its vacuum step lies 0.26 ± 0.05 V from that of the stack with no layer, for an unknown cause. So the zero of these shifts is unsure by about that much, and those from the blank were mostly more negative than the measured ones.", "threshold_shift_of_all_cells_V": {"mean": -1.719, "standard_error": 0.12, "cells": 122, "mean_from_the_stack_with_no_layer": -1.463}, "r2SCAN": {"vacuum_step_hafnia_less_silica_eV": -0.695, "slab_gap_eV": 4.227, "highest_filled_state_shares": {"O": 0.93, "Si": 0.01, "Hf": 0.04, "Rb": 0.02, "Mg": 0.0}, "lowest_empty_state_shares": {"O": 0.42, "Si": 0.0, "Hf": 0.57, "Rb": 0.01, "Mg": 0.0}, "threshold_shift_V": -0.849, "largest_force_left_eV_per_angstrom": 0.091, "dopants": {"Mg": {"effective_coordination_number": 4.33, "oxygen_bond_angstrom": 1.974, "share_of_its_oxygens_on_Si": 0.71, "share_of_its_oxygens_on_Hf": 0.43}, "Rb": {"effective_coordination_number": 4.89, "oxygen_bond_angstrom": 2.863, "share_of_its_oxygens_on_Si": 0.48, "share_of_its_oxygens_on_Hf": 0.52}}, "Si_O_Si_bridges": 45, "oxygens_on_one_Si": 6, "O_O_bonds": 0}, "structure_from_the_learned_potentials": {"cell_angstrom": [10.5, 10.5, 29.0], "elements": "O Si Si Si O O O Si O O O O O O O Si O O Si Si O O Si O O Si O O Si O Si O Si O Si O O O Si O O O O O Si Si O O O Si O O O O Si O O Si O O O O O Si O Si O Si Si Si O O O O O Hf O Hf O O Hf Hf Hf Hf Hf O O O Hf O O O O Hf O Hf O O O O O O O O O O O O O Hf O Hf Hf O Hf Hf O O O O Hf Hf O O O Hf O O Hf O Hf Hf Hf O O O Hf O O O O Hf O O O Rb Mg O O Rb Rb Rb O Rb Rb Mg O", "tags": "1110101001101010110001001000111010000111111011110110101010000101001110101111211111112121212222212212122212221221222111112111222111222211221221211111111111111", "positions_angstrom": [[1.546, 10.267, 12.051], [6.414, 9.369, 10.392], [1.507, 8.625, 11.762], [6.634, 8.382, 7.389], [6.089, 2.164, 12.896], [3.826, 2.789, 8.704], [7.537, 8.756, 11.412], [9.465, 2.589, 8.157], [0.504, 2.255, 7.693], [9.391, 5.194, 14.731], [1.142, 7.94, 10.34], [0.215, 10.23, 7.651], [5.229, 8.014, 13.559], [9.564, 5.928, 5.97], [6.326, 0.464, 10.768], [0.152, 10.073, 6.015], [1.14, 5.08, 12.635], [7.323, 3.884, 11.289], [8.408, 1.641, 5.72], [4.251, 2.934, 7.165], [5.741, 6.997, 7.391], [4.991, 8.73, 10.851], [5.97, 5.375, 7.312], [7.142, 5.053, 6.248], [6.679, 6.354, 10.893], [5.689, 0.572, 5.982], [8.088, 7.968, 6.846], [10.138, 7.206, 8.28], [10.314, 1.689, 10.709], [0.087, 8.532, 12.649], [6.379, 4.862, 10.376], [8.391, 1.663, 7.355], [3.86, 3.231, 10.245], [6.766, 9.087, 8.831], [2.854, 0.858, 6.028], [1.548, 0.157, 5.356], [4.211, 0.313, 5.312], [1.078, 1.057, 9.866], [0.006, 6.866, 9.812], [6.886, 4.585, 13.88], [4.862, 4.416, 10.697], [8.054, 6.812, 13.177], [2.446, 3.81, 10.61], [4.683, 4.481, 6.865], [7.885, 7.177, 11.618], [4.487, 8.78, 12.429], [7.379, 6.52, 15.832], [9.21, 2.258, 9.695], [3.076, 2.492, 6.103], [7.257, 3.341, 12.848], [0.555, 5.346, 9.983], [6.43, 4.784, 8.748], [9.206, 6.905, 10.748], [9.149, 4.119, 7.761], [7.904, 5.808, 14.507], [2.651, 0.53, 7.638], [2.935, 8.16, 12.33], [9.586, 7.378, 6.747], [9.504, 0.503, 5.322], [8.792, 3.213, 5.322], [6.974, 1.133, 5.132], [4.146, 1.935, 11.162], [6.045, 9.573, 6.476], [5.333, 1.116, 11.882], [5.433, 1.809, 7.019], [8.686, 4.574, 6.267], [9.631, 0.524, 11.589], [0.004, 10.195, 12.688], [1.114, 4.428, 11.201], [1.196, 0.878, 8.272], [8.64, 2.746, 13.361], [10.424, 8.464, 5.849], [8.577, 2.517, 20.184], [2.912, 2.873, 17.875], [1.387, 2.844, 20.249], [8.172, 6.441, 18.238], [10.192, 1.279, 22.053], [3.163, 3.659, 19.646], [4.943, 7.75, 20.238], [8.51, 5.115, 19.838], [10.486, 4.492, 16.464], [10.125, 3.859, 19.715], [10.056, 8.923, 19.547], [6.622, 9.126, 19.767], [6.692, 5.058, 23.442], [0.835, 4.981, 18.553], [4.944, 9.01, 23.806], [4.967, 2.946, 20.191], [4.944, 7.642, 22.336], [3.352, 5.612, 19.354], [3.188, 3.808, 21.856], [6.692, 6.526, 22.047], [10.196, 3.807, 21.859], [10.192, 5.057, 23.445], [3.19, 1.278, 22.051], [8.627, 1.296, 18.12], [4.939, 3.761, 23.806], [1.445, 9.007, 23.808], [8.366, 7.801, 20.182], [10.191, 6.526, 22.051], [5.055, 10.22, 19.37], [1.444, 3.76, 23.818], [1.441, 0.95, 23.868], [8.442, 0.953, 23.867], [8.289, 0.898, 16.27], [8.438, 6.205, 23.865], [6.699, 3.806, 21.859], [4.943, 0.951, 23.86], [6.249, 5.271, 18.589], [4.943, 2.392, 22.335], [6.7, 9.055, 21.853], [1.552, 1.328, 17.875], [1.441, 7.642, 22.333], [1.441, 6.203, 23.866], [8.443, 7.644, 22.334], [2.036, 6.491, 17.918], [6.944, 2.421, 18.197], [1.204, 6.054, 16.182], [10.263, 2.638, 17.955], [10.423, 10.469, 18.297], [10.192, 10.304, 23.439], [3.286, 9.292, 19.778], [3.263, 8.194, 18.098], [6.584, 7.916, 18.1], [3.194, 6.527, 22.051], [6.694, 10.307, 23.438], [10.194, 9.056, 21.852], [8.184, 10.26, 19.368], [6.853, 3.675, 19.692], [1.395, 8.071, 20.06], [1.441, 2.394, 22.342], [8.444, 2.396, 22.34], [3.191, 10.303, 23.438], [8.447, 3.761, 23.817], [0.265, 3.004, 11.572], [8.785, 4.801, 17.33], [3.191, 5.056, 23.443], [6.696, 1.278, 22.048], [0.305, 3.019, 15.165], [4.944, 6.204, 23.868], [8.446, 9.01, 23.809], [4.899, 6.72, 18.39], [3.191, 9.055, 21.851], [3.79, 6.038, 16.912], [10.226, 0.215, 14.128], [5.566, 3.782, 16.283], [10.255, 3.959, 13.492], [2.34, 0.396, 19.408], [9.884, 7.559, 18.08], [4.83, 10.39, 16.625], [3.394, 6.002, 14.156], [0.52, 8.825, 15.834], [2.203, 0.472, 16.342], [7.453, 9.144, 14.65], [2.475, 1.697, 13.955], [9.344, 1.704, 14.9], [4.605, 10.446, 12.76]]}, "structure_after_r2SCAN": {"cell_angstrom": [10.5, 10.5, 29.0], "elements": "O Si Si Si O O O Si O O O O O O O Si O O Si Si O O Si O O Si O O Si O Si O Si O Si O O O Si O O O O O Si Si O O O Si O O O O Si O O Si O O O O O Si O Si O Si Si Si O O O O O Hf O Hf O O Hf Hf Hf Hf Hf O O O Hf O O O O Hf O Hf O O O O O O O O O O O O O Hf O Hf Hf O Hf Hf O O O O Hf Hf O O O Hf O O Hf O Hf Hf Hf O O O Hf O O O O Hf O O O Rb Mg O O Rb Rb Rb O Rb Rb Mg O", "tags": "1110101001101010110001001000111010000111111011110110101010000101001110101111211111112121212222212212122212221221222111112111222111222211221221211111111111111", "positions_angstrom": [[1.49, 10.099, 11.956], [6.398, 9.299, 10.398], [1.474, 8.454, 11.73], [6.634, 8.382, 7.389], [6.002, 2.074, 12.871], [3.826, 2.789, 8.704], [7.529, 8.669, 11.395], [9.465, 2.589, 8.157], [0.504, 2.255, 7.693], [9.27, 5.036, 14.692], [1.15, 7.714, 10.33], [0.215, 10.23, 7.651], [5.193, 7.899, 13.517], [9.564, 5.928, 5.97], [6.291, 0.384, 10.784], [0.152, 10.073, 6.015], [0.988, 5.059, 12.569], [7.291, 3.77, 11.23], [8.408, 1.641, 5.72], [4.251, 2.934, 7.165], [5.741, 6.997, 7.391], [4.972, 8.646, 10.829], [5.97, 5.375, 7.312], [7.142, 5.053, 6.248], [6.63, 6.277, 10.912], [5.689, 0.572, 5.982], [8.088, 7.968, 6.846], [10.138, 7.206, 8.28], [10.29, 1.6, 10.698], [0.039, 8.37, 12.588], [6.35, 4.795, 10.372], [8.391, 1.663, 7.355], [3.825, 3.178, 10.256], [6.766, 9.087, 8.831], [2.854, 0.858, 6.028], [1.548, 0.157, 5.356], [4.211, 0.313, 5.312], [1.08, 1.029, 9.86], [-0.039, 6.719, 9.784], [6.797, 4.473, 13.783], [4.839, 4.346, 10.705], [8.025, 6.711, 13.157], [2.421, 3.771, 10.642], [4.683, 4.481, 6.865], [7.857, 7.087, 11.607], [4.445, 8.675, 12.401], [7.219, 6.345, 15.764], [9.22, 2.243, 9.691], [3.076, 2.492, 6.103], [7.194, 3.222, 12.786], [0.441, 5.166, 9.906], [6.43, 4.784, 8.748], [9.149, 6.78, 10.701], [9.149, 4.119, 7.761], [7.802, 5.671, 14.452], [2.651, 0.53, 7.638], [2.907, 8.033, 12.309], [9.586, 7.378, 6.747], [9.504, 0.503, 5.322], [8.792, 3.213, 5.322], [6.974, 1.133, 5.132], [4.086, 1.844, 11.123], [6.045, 9.573, 6.476], [5.258, 1.019, 11.864], [5.433, 1.809, 7.019], [8.686, 4.574, 6.267], [9.595, 0.386, 11.496], [-0.054, 10.035, 12.601], [1.039, 4.33, 11.174], [1.196, 0.878, 8.272], [8.573, 2.612, 13.286], [10.424, 8.464, 5.849], [8.429, 2.267, 20.097], [2.767, 2.663, 17.807], [1.229, 2.596, 20.168], [8.012, 6.213, 18.208], [10.034, 1.036, 21.984], [3.014, 3.423, 19.588], [4.791, 7.502, 20.166], [8.351, 4.866, 19.778], [10.337, 4.303, 16.427], [9.971, 3.622, 19.664], [9.89, 8.692, 19.473], [6.463, 8.876, 19.709], [6.534, 4.815, 23.372], [0.65, 4.779, 18.504], [4.786, 8.767, 23.737], [4.812, 2.7, 20.115], [4.786, 7.399, 22.266], [3.202, 5.369, 19.279], [3.03, 3.564, 21.787], [6.534, 6.282, 21.978], [10.038, 3.564, 21.79], [10.034, 4.813, 23.375], [3.032, 1.035, 21.981], [8.493, 1.074, 18.051], [4.781, 3.518, 23.737], [1.287, 8.763, 23.738], [8.213, 7.556, 20.116], [10.033, 6.283, 21.982], [4.906, 9.984, 19.356], [1.286, 3.517, 23.749], [1.283, 0.706, 23.799], [8.284, 0.71, 23.798], [8.208, 0.725, 16.184], [8.28, 5.961, 23.796], [6.541, 3.562, 21.789], [4.785, 0.708, 23.791], [6.097, 5.03, 18.528], [4.785, 2.149, 22.266], [6.542, 8.812, 21.783], [1.392, 1.115, 17.836], [1.283, 7.398, 22.264], [1.283, 5.96, 23.796], [8.285, 7.4, 22.264], [1.89, 6.266, 17.872], [6.782, 2.181, 18.113], [1.058, 5.855, 16.135], [10.107, 2.432, 17.874], [10.284, 10.268, 18.27], [10.034, 10.06, 23.37], [3.136, 9.05, 19.713], [3.125, 7.962, 18.025], [6.431, 7.679, 18.038], [3.036, 6.284, 21.982], [6.536, 10.064, 23.368], [10.036, 8.813, 21.782], [8.015, 10.0, 19.243], [6.689, 3.424, 19.614], [1.235, 7.827, 19.976], [1.283, 2.151, 22.273], [8.286, 2.153, 22.271], [3.033, 10.06, 23.368], [8.289, 3.518, 23.748], [0.268, 2.874, 11.601], [8.62, 4.599, 17.255], [3.033, 4.812, 23.373], [6.538, 1.034, 21.979], [0.228, 2.868, 15.094], [4.786, 5.96, 23.799], [8.288, 8.767, 23.74], [4.748, 6.485, 18.312], [3.033, 8.812, 21.782], [3.65, 5.789, 16.84], [10.179, 0.069, 14.035], [5.471, 3.602, 16.176], [10.182, 3.857, 13.457], [2.236, 0.171, 19.325], [9.708, 7.362, 17.998], [4.683, 10.414, 16.689], [3.342, 5.864, 14.108], [0.39, 8.612, 15.743], [2.021, 0.258, 16.294], [7.302, 8.955, 14.776], [2.369, 1.509, 13.969], [9.276, 1.541, 14.822], [4.525, 10.342, 12.726]]}, "run_times": ["melt and quench of 2 cells with the learned potential PET-MAD, 64 runs (157 atoms): 2,213 to 6,063 s each on 4 vCPUs (AMD EPYC, Intel Xeon).", "r²SCAN relaxation, 122 runs (157 atoms): 121 to 1,077 s each on 16 vCPUs (AMD EPYC, Intel Xeon).", "HSE06 single point, 4 runs (157 atoms): 434 to 821 s each on 16 vCPUs (AMD EPYC, Intel Xeon)."]}